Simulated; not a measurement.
{"series": "added I, on bare Ru(0001)", "what_changes": "the coverage", "about": "These values are gathered from the members' own records, and the series may have further members that aren't given here. A pair of members is compared in the methods that have both. The methods disagree on it if two put it in opposite orders, each by more than any stated margin, and it's otherwise too close to tell if one is within that margin. Signs are counted likewise. A percentage is null where the mean size is within the margin. Agreement between methods doesn't show that they're right.", "quantities": [{"quantity": "the mean energy of 1/2 I₂(g) → I(surface), in eV", "methods_and_checks": ["r²SCAN+rVV10, on the lowest structures that a search on learned potentials and DFT's relaxations found. A mean or a change counts from the starting surface. RPBE and rev-vdW-DF2 are single points on the r²SCAN+rVV10 structures and lattice, and of those only rev-vdW-DF2 has dispersion. The cell keeps the untreated lattice, so a modified layer can be strained. Energies have no zero-point, thermal or spin–orbit terms, and none is a barrier. Against measurements, r²SCAN+rVV10 overbound atoms on metals by a mean 12% of their bonds (28% for halogens), where RPBE erred by 5%, and its shifts of levels were off by 38%. Both missed our marks."], "members": [{"member": "1.3 per nm², or 1/12 for each (1×1) cell of the unreconstructed face", "note": "The added atoms lie on the surface, and break none of its back bonds.", "r²SCAN+rVV10": -2.75, "RPBE": -1.87, "rev-vdW-DF2": -2.48}, {"member": "4.0 per nm², or 1/4 for each (1×1) cell of the unreconstructed face", "note": "The added atoms lie on the surface, and break none of its back bonds.", "r²SCAN+rVV10": -2.78, "RPBE": -1.85, "rev-vdW-DF2": -2.5}, {"member": "5.3 per nm², or 1/3 for each (1×1) cell of the unreconstructed face", "note": "The added atoms lie on the surface, and break none of its back bonds.", "r²SCAN+rVV10": -2.8, "RPBE": -1.83, "rev-vdW-DF2": -2.51}, {"member": "7.9 per nm², or 1/2 for each (1×1) cell of the unreconstructed face", "note": "The added atoms lie on the surface, and break none of its back bonds. Of the added I, 2 pairs lie only 3.13 to 3.29 Å apart, against 2.67 in I₂(g). That is beyond our limit for a bond, and they may be partly bonded or only crowded. DFT also reached a lower structure, which doesn't count, as I had come off it. The lowest that doesn't count lies 0.51 eV a cell below this one (5% of the first reaction's size).", "r²SCAN+rVV10": -1.86, "RPBE": -0.94, "rev-vdW-DF2": -1.67}, {"member": "11.9 per nm², or 3/4 for each (1×1) cell of the unreconstructed face", "note": "Back bonds broken in the cell: 9. Added atoms that lie beneath a neighbour: 3. Atoms other than H, N, O, S and halogens that lie over 1.2 Å from the starting places that they best match: 1 Ru (up to 3.9 Å; 1 lifted by over 1.5 Å, and at most 3.8). Of the added I, 2 pairs lie only 3.33 Å apart, against 2.67 in I₂(g). That is beyond our limit for a bond, and they may be partly bonded or only crowded.", "r²SCAN+rVV10": -1.32, "RPBE": -0.56, "rev-vdW-DF2": -1.15}], "agreement": {"margin": 0.03, "all methods": {"on_each_member's_sign": {"agree": 5, "disagree": 0}, "on_each_pair's_order": {"agree": 7, "disagree": 1, "too_close_to_tell": 2}}, "RPBE against r²SCAN+rVV10": {"on_each_member's_sign": {"agree": 5, "disagree": 0}, "on_each_pair's_order": {"agree": 7, "disagree": 1, "too_close_to_tell": 2}, "mean_difference": 0.892, "mean_absolute_difference_as_percent_of_the_mean_size": 38.7, "mean_absolute_difference_in_changes_between_members_as_percent_of_their_mean_size": 12.1}, "rev-vdW-DF2 against r²SCAN+rVV10": {"on_each_member's_sign": {"agree": 5, "disagree": 0}, "on_each_pair's_order": {"agree": 7, "disagree": 0, "too_close_to_tell": 3}, "mean_difference": 0.24, "mean_absolute_difference_as_percent_of_the_mean_size": 10.4, "mean_absolute_difference_in_changes_between_members_as_percent_of_their_mean_size": 8.5}}}, {"quantity": "the change of the work function, in eV", "methods_and_checks": [{"for": ["1.3 per nm², or 1/12 for each (1×1) cell of the unreconstructed face", "4.0 per nm², or 1/4 for each (1×1) cell of the unreconstructed face", "5.3 per nm², or 1/3 for each (1×1) cell of the unreconstructed face", "7.9 per nm², or 1/2 for each (1×1) cell of the unreconstructed face"], "about": "r²SCAN+rVV10, on the lowest structures that a search on learned potentials and DFT's relaxations found. A mean or a change counts from the starting surface. RPBE and rev-vdW-DF2 are single points on the r²SCAN+rVV10 structures and lattice, and of those only rev-vdW-DF2 has dispersion. The cell keeps the untreated lattice, so a modified layer can be strained. Energies have no zero-point, thermal or spin–orbit terms, and none is a barrier. Against measurements, r²SCAN+rVV10 overbound atoms on metals by a mean 12% of their bonds (28% for halogens), where RPBE erred by 5%, and its shifts of levels were off by 38%. Both missed our marks."}, {"for": ["11.9 per nm², or 3/4 for each (1×1) cell of the unreconstructed face"], "about": "r²SCAN+rVV10, on the lowest structures that a search on learned potentials and DFT's relaxations found. A mean or a change counts from the starting surface. RPBE and rev-vdW-DF2 are single points on the r²SCAN+rVV10 structures and lattice, and of those only rev-vdW-DF2 has dispersion. The cell keeps the untreated lattice, so a modified layer can be strained. Energies have no zero-point, thermal or spin–orbit terms, and none is a barrier. Against measurements, r²SCAN+rVV10 overbound atoms on metals by a mean 12% of their bonds (28% for halogens), where RPBE erred by 5%, and its shifts of levels were off by 38%. Both missed our marks. A rebuilt layer's shift of levels depends on the structure that its search ended in, which all the methods share. In 76 such layers a second search moved it by a mean 22% (0.24 eV) in r²SCAN+rVV10, and by up to 2 eV, with a change of sign. It moved 78 plain overlayers' shifts by a mean 4%, and seven of those by 0.05 to 0.5 eV."}], "members": [{"member": "1.3 per nm², or 1/12 for each (1×1) cell of the unreconstructed face", "r²SCAN+rVV10": -0.38, "RPBE": -0.36, "rev-vdW-DF2": -0.42}, {"member": "4.0 per nm², or 1/4 for each (1×1) cell of the unreconstructed face", "r²SCAN+rVV10": -0.78, "RPBE": -0.75, "rev-vdW-DF2": -0.88}, {"member": "5.3 per nm², or 1/3 for each (1×1) cell of the unreconstructed face", "r²SCAN+rVV10": -0.91, "RPBE": -0.87, "rev-vdW-DF2": -1.02}, {"member": "7.9 per nm², or 1/2 for each (1×1) cell of the unreconstructed face", "r²SCAN+rVV10": -0.65, "RPBE": -0.65, "rev-vdW-DF2": -0.78}, {"member": "11.9 per nm², or 3/4 for each (1×1) cell of the unreconstructed face", "r²SCAN+rVV10": 1.03, "RPBE": 0.97, "rev-vdW-DF2": 0.76}], "agreement": {"margin": 0.03, "all methods": {"on_each_member's_sign": {"agree": 5, "disagree": 0}, "on_each_pair's_order": {"agree": 10, "disagree": 0}}, "RPBE against r²SCAN+rVV10": {"on_each_member's_sign": {"agree": 5, "disagree": 0}, "on_each_pair's_order": {"agree": 10, "disagree": 0}, "mean_difference": 0.006, "mean_absolute_difference_as_percent_of_the_mean_size": 4.0, "mean_absolute_difference_in_changes_between_members_as_percent_of_their_mean_size": 5.4}, "rev-vdW-DF2 against r²SCAN+rVV10": {"on_each_member's_sign": {"agree": 5, "disagree": 0}, "on_each_pair's_order": {"agree": 10, "disagree": 0}, "mean_difference": -0.13, "mean_absolute_difference_as_percent_of_the_mean_size": 17.3, "mean_absolute_difference_in_changes_between_members_as_percent_of_their_mean_size": 11.4}}}, {"quantity": "the energy to take off Ru(g), in eV", "methods_and_checks": ["r²SCAN+rVV10. Each value is one local removal from the lowest structure that a search found, with ligands from within 5 Å. What stays behind was only relaxed, so a value is an upper bound, and can jump by several eV between members with the atom that was within reach and how well its hole heals. All the methods share those structures, so their agreement doesn't make such a jump a trend in etching. None has been checked against a measurement. RPBE and rev-vdW-DF2 are single points on the r²SCAN+rVV10 structures and lattice, and of those only rev-vdW-DF2 has dispersion. The cell keeps the untreated lattice, so a modified layer can be strained. Energies have no zero-point, thermal or spin–orbit terms, and none is a barrier."], "members": [{"member": "1.3 per nm², or 1/12 for each (1×1) cell of the unreconstructed face", "note": "Bonds cut: 9 Ru–Ru and 1 Ru–I.", "r²SCAN+rVV10": 8.23, "RPBE": 7.34, "rev-vdW-DF2": 8.62}, {"member": "4.0 per nm², or 1/4 for each (1×1) cell of the unreconstructed face", "note": "Bonds cut: 9 Ru–Ru and 1 Ru–I.", "r²SCAN+rVV10": 8.28, "RPBE": 7.26, "rev-vdW-DF2": 8.66}, {"member": "5.3 per nm², or 1/3 for each (1×1) cell of the unreconstructed face", "note": "Bonds cut: 9 Ru–Ru and 1 Ru–I.", "r²SCAN+rVV10": 8.33, "RPBE": 7.22, "rev-vdW-DF2": 8.68}], "agreement": {"margin": 0.03, "all methods": {"on_each_member's_sign": {"agree": 3, "disagree": 0}, "on_each_pair's_order": {"agree": 0, "disagree": 3}}, "RPBE against r²SCAN+rVV10": {"on_each_member's_sign": {"agree": 3, "disagree": 0}, "on_each_pair's_order": {"agree": 0, "disagree": 3}, "mean_difference": -1.01, "mean_absolute_difference_as_percent_of_the_mean_size": 12.2, "mean_absolute_difference_in_changes_between_members_as_percent_of_their_mean_size": 220.0}, "rev-vdW-DF2 against r²SCAN+rVV10": {"on_each_member's_sign": {"agree": 3, "disagree": 0}, "on_each_pair's_order": {"agree": 2, "disagree": 0, "too_close_to_tell": 1}, "mean_difference": 0.373, "mean_absolute_difference_as_percent_of_the_mean_size": 4.5, "mean_absolute_difference_in_changes_between_members_as_percent_of_their_mean_size": 40.0}}}, {"quantity": "the energy to take off RuI₃(g), in eV", "methods_and_checks": ["r²SCAN+rVV10. Each value is one local removal from the lowest structure that a search found, with ligands from within 5 Å. What stays behind was only relaxed, so a value is an upper bound, and can jump by several eV between members with the atom that was within reach and how well its hole heals. All the methods share those structures, so their agreement doesn't make such a jump a trend in etching. None has been checked against a measurement. RPBE and rev-vdW-DF2 are single points on the r²SCAN+rVV10 structures and lattice, and of those only rev-vdW-DF2 has dispersion. The cell keeps the untreated lattice, so a modified layer can be strained. Energies have no zero-point, thermal or spin–orbit terms, and none is a barrier."], "members": [{"member": "4.0 per nm², or 1/4 for each (1×1) cell of the unreconstructed face", "note": "Bonds cut: 9 Ru–Ru and 8 Ru–I. It had 1 of its 3 ligands, and took 2 from other atoms.", "r²SCAN+rVV10": 11.17, "RPBE": 8.04, "rev-vdW-DF2": 10.72}, {"member": "5.3 per nm², or 1/3 for each (1×1) cell of the unreconstructed face", "note": "Bonds cut: 9 Ru–Ru and 8 Ru–I. It had 1 of its 3 ligands, and took 2 from other atoms. With the rest in its lowest known form it would be 11.17 eV in r²SCAN+rVV10.", "r²SCAN+rVV10": 11.31, "RPBE": 7.96, "rev-vdW-DF2": 10.82}, {"member": "7.9 per nm², or 1/2 for each (1×1) cell of the unreconstructed face", "note": "Bonds cut: 9 Ru–Ru and 5 Ru–I. It had 1 of its 3 ligands, and took 2 from other atoms.", "r²SCAN+rVV10": 5.56, "RPBE": 2.45, "rev-vdW-DF2": 5.66}, {"member": "11.9 per nm², or 3/4 for each (1×1) cell of the unreconstructed face", "note": "Bonds cut: 3 Ru–I. It had 3 of its 3 ligands already.", "r²SCAN+rVV10": 2.41, "RPBE": 0.73, "rev-vdW-DF2": 2.55}], "agreement": {"margin": 0.03, "all methods": {"on_each_member's_sign": {"agree": 4, "disagree": 0}, "on_each_pair's_order": {"agree": 5, "disagree": 1}}, "RPBE against r²SCAN+rVV10": {"on_each_member's_sign": {"agree": 4, "disagree": 0}, "on_each_pair's_order": {"agree": 5, "disagree": 1}, "mean_difference": -2.82, "mean_absolute_difference_as_percent_of_the_mean_size": 37.0, "mean_absolute_difference_in_changes_between_members_as_percent_of_their_mean_size": 15.6}, "rev-vdW-DF2 against r²SCAN+rVV10": {"on_each_member's_sign": {"agree": 4, "disagree": 0}, "on_each_pair's_order": {"agree": 6, "disagree": 0}, "mean_difference": -0.175, "mean_absolute_difference_as_percent_of_the_mean_size": 3.9, "mean_absolute_difference_in_changes_between_members_as_percent_of_their_mean_size": 7.6}}}, {"quantity": "the energy to take off RuI₄(g), in eV", "methods_and_checks": ["r²SCAN+rVV10. Each value is one local removal from the lowest structure that a search found, with ligands from within 5 Å. What stays behind was only relaxed, so a value is an upper bound, and can jump by several eV between members with the atom that was within reach and how well its hole heals. All the methods share those structures, so their agreement doesn't make such a jump a trend in etching. None has been checked against a measurement. RPBE and rev-vdW-DF2 are single points on the r²SCAN+rVV10 structures and lattice, and of those only rev-vdW-DF2 has dispersion. The cell keeps the untreated lattice, so a modified layer can be strained. Energies have no zero-point, thermal or spin–orbit terms, and none is a barrier."], "members": [{"member": "5.3 per nm², or 1/3 for each (1×1) cell of the unreconstructed face", "note": "Bonds cut: 9 Ru–Ru and 11 Ru–I. It had 1 of its 4 ligands, and took 3 from other atoms.", "r²SCAN+rVV10": 12.82, "RPBE": 8.71, "rev-vdW-DF2": 11.79}, {"member": "7.9 per nm², or 1/2 for each (1×1) cell of the unreconstructed face", "note": "Bonds cut: 9 Ru–Ru and 9 Ru–I. It had 1 of its 4 ligands, and took 3 from other atoms.", "r²SCAN+rVV10": 7.11, "RPBE": 3.15, "rev-vdW-DF2": 6.65}, {"member": "11.9 per nm², or 3/4 for each (1×1) cell of the unreconstructed face", "note": "Bonds cut: 3 Ru–I. It had 4 of its 4 ligands already. With the rest in its lowest known form it would be 1.26 eV in r²SCAN+rVV10.", "r²SCAN+rVV10": 1.62, "RPBE": -0.81, "rev-vdW-DF2": 1.45}], "agreement": {"margin": 0.03, "all methods": {"on_each_member's_sign": {"agree": 2, "disagree": 1}, "on_each_pair's_order": {"agree": 3, "disagree": 0}}, "RPBE against r²SCAN+rVV10": {"on_each_member's_sign": {"agree": 2, "disagree": 1}, "on_each_pair's_order": {"agree": 3, "disagree": 0}, "mean_difference": -3.5, "mean_absolute_difference_as_percent_of_the_mean_size": 48.7, "mean_absolute_difference_in_changes_between_members_as_percent_of_their_mean_size": 15.0}, "rev-vdW-DF2 against r²SCAN+rVV10": {"on_each_member's_sign": {"agree": 3, "disagree": 0}, "on_each_pair's_order": {"agree": 3, "disagree": 0}, "mean_difference": -0.553, "mean_absolute_difference_as_percent_of_the_mean_size": 7.7, "mean_absolute_difference_in_changes_between_members_as_percent_of_their_mean_size": 7.7}}}]}